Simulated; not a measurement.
{"property": "local vibrational modes of a defect", "host": "germanium", "formula": "Ge", "defect": "Ga on a site of Ge paired with N on a site of Ge", "symbol": "Ga_Ge–N_Ge", "charge": "0", "space_group_of_the_host": "Fd-3m", "series": ["Local modes of N on a site of Ge paired with another defect, in germanium", "Local modes of Ga_Ge–N_Ge in germanium, by charge", "Local modes of Ga_Ge–N_Ge(0) across hosts"], "method": "Every value is calculated by DFT, and not measured, in the plane-wave PAW program VASP 6.6.1, and is in the meta-GGA r²SCAN unless it's under another method's name. The cell has 64 sites, on the measured lattice (at 298 K, doi:10.1107/S0021889875010965), with a shifted 2×2×2 k-mesh, a cutoff of 500 eV and the PAW files Ga_d_GW, Ge_d and N_GW_new. Each run began with a rough one in PBEsol. The form and spin that it starts from were the lowest at this charge in HSE06, in a search of many sites, shapes and spins in our DFT code, on an earlier build, in which this charge is stable for some Fermi levels. That leaves out states whose carrier spreads into the host's bands. Such a search misses a lower form in about 4% of cases. r²SCAN relaxed that start, and moved the light atom (N#1) by ±0.02 Å along three axes. The other force constants began as the perfect supercell's in r²SCAN, with guessed springs for new bonds. Those that a local mode needs were then calculated, by further moves along it, until at least 95% of it lay along calculated moves. That analysis is by our own code. To compare methods, r²SCAN, the screened hybrid HSE06 and the GGAs PBEsol and RPBE were each set to relax the defect in a cell of 64 sites with one k-point, and to move it there along the highest of those modes, up to three (only the highest of a degenerate set), allowing for a small change in their shape. All keep that one lattice. Each method's own would change its values. There is no dispersion term, spin–orbit coupling, temperature or zero-point expansion of the lattice.", "lab_check": "For modes of heavier atoms, r²SCAN passed a check against 45 measured lines in semiconductors, with none in an oxide. It found no mode for one. Its harmonic values of the rest were 2.0% off on average and 9% at worst, and its changes between defects in one host were 8% off, with the right sign in 269 of the 270 that were over 3%. HSE06 was about 2% off, and PBEsol and RPBE 3 to 4% too low. Over both H and heavier atoms, 45 isotope shifts were 4.6% off. Most of the measured lines were read in abstracts, reviews and tables, and no mode in a gap of the host's bands was among them.", "known_error": "No larger cell was tried in this host. In silicon, a cell of this size with this k-mesh mostly gave wavenumbers up to 3% lower than one of 216 sites, and another structure for H beside Pt or Ag. Harder PAW files at 950 eV changed 115 defects' modes by 0.5% on average and 7% at most. Moving every atom changed three defects' by at most 0.2%. A mode near a band's edge can count as local in one cell and not in another, and one can be missed if it's weakly localised, above all in a gap, or if it lies mostly on a displaced neighbour. Under 1,000 cm⁻¹ HSE06's values, which come from its forces, are now and then rough. ", "definitions": "A local mode here lies outside the perfect crystal's phonon bands (over 1% above their top, or in a gap and 2.5% clear of them), and has at least 30% of its kinetic energy on the light atoms and their neighbours. The defect's other atoms may have modes of their own, which are given apart, and only where they were calculated and lie over 2% above the bands. The point group is that of the atoms within about 3 Å of the defect, to 0.05 Å. Modes that it makes degenerate are given as one, at their mean, since the cell's shape and its k-points can split them, and can lower the point group too. Wavenumbers are harmonic unless they're called anharmonic, and are for each element's commonest isotope. Whether a mode shows in infrared absorption or Raman scattering isn't calculated. A light atom's force constants and own wavenumbers are with every other atom held, along its three principal axes, and aren't lines of a spectrum. Its quartiles are those of the wavenumbers among which its kinetic energy along that axis is shared once all atoms move. Inside the host's bands these are rough, since they rest mostly on the perfect crystal's force constants, and are no sharp lines. A small v is a vacancy.", "structure_in_r²SCAN": {"shape": "One Ga lies 0.34 Å from a 4-fold site of Ge, with 1 N at 2.19 Å and 3 Ge at 2.49 Å. One N lies on a 4-fold site of Ge, with 3 Ge at 2.10 Å and 1 Ga at 2.19 Å. Those two atoms are 2.19 Å apart.", "point_group": "C3v", "atoms_Å": {"N#1": "0.000 0.000 0.000", "Ge#2": "-1.189 1.189 1.254", "Ge#3": "-1.189 -1.254 -1.189", "Ge#4": "1.255 1.190 -1.190", "Ga#5": "1.262 -1.262 1.262"}, "largest_force_left_eV/Å": 0.006}, "electrons_in_r²SCAN": {"net_spin_μB": 0, "least_gap_within_one_spin_at_the_k_point_eV": 0.4, "energies_of_other_net_spins_above_it_unrelaxed_with_64_sites_and_one_k_point_eV": {"2 μB": 0.47}}, "top_of_the_host's_phonon_bands_in_r²SCAN": "297 cm⁻¹, from the force constants of a perfect cell of 216 sites.", "local_modes": [{"r²SCAN_wavenumber_cm⁻¹": 414, "degeneracy": 2, "split_in_this_cell_into_cm⁻¹": [414, 413], "lies": "39% above the host's phonon bands", "shares_of_its_kinetic_energy": {"N#1": 0.92, "Ge#2": 0.02, "Ge#3": 0.02}, "isotopes_in_r²SCAN": [{"change": "¹⁵N in place of ¹⁴N at N#1", "wavenumber_cm⁻¹": 401, "shift_cm⁻¹": -12.8}], "by_method_with_64_sites_and_one_k_point_cm⁻¹": {"r²SCAN": 414, "HSE06": 439, "PBEsol": 403, "RPBE": 411}, "methods'_range_as_%_of_their_mean": 8.5}, {"r²SCAN_wavenumber_cm⁻¹": 397, "degeneracy": 1, "lies": "34% above the host's phonon bands", "shares_of_its_kinetic_energy": {"N#1": 0.91, "Ge#4": 0.02, "Ge#2": 0.02, "Ge#3": 0.02}, "moves_for_a_longest_of_1": {"N#1": "-0.56 0.58 -0.59", "Ge#2": "0.04 -0.04 0.04", "Ge#3": "0.04 -0.04 0.04", "Ge#4": "0.04 -0.04 0.04"}, "changes_of_bonds_with_those_moves": {"N#1–Ge#2": -0.32, "N#1–Ge#3": -0.32, "N#1–Ge#4": -0.36, "N#1–Ga#5": 1.03}, "direction_of_N#1's_move": "1° from a ⟨111⟩ direction", "isotopes_in_r²SCAN": [{"change": "¹⁵N in place of ¹⁴N at N#1", "wavenumber_cm⁻¹": 385, "shift_cm⁻¹": -12.1}], "by_method_with_64_sites_and_one_k_point_cm⁻¹": {"r²SCAN": 402, "HSE06": 412, "PBEsol": 398, "RPBE": 404}, "methods'_range_as_%_of_their_mean": 3.6}], "light_atoms_in_r²SCAN": [{"atom": "N#1", "neighbours_Å": {"Ge#2": 2.098, "Ge#3": 2.098, "Ge#4": 2.099, "Ga#5": 2.186}, "principal_axes": [{"axis": "-0.44 0.39 0.81", "force_constant_eV/Å²": 8.28, "own_wavenumber_cm⁻¹": 401, "quartiles_cm⁻¹": [410, 410, 410]}, {"axis": "0.70 0.71 0.04", "force_constant_eV/Å²": 8.24, "own_wavenumber_cm⁻¹": 400, "quartiles_cm⁻¹": [410, 410, 410]}, {"axis": "-0.56 0.58 -0.59", "force_constant_eV/Å²": 7.57, "own_wavenumber_cm⁻¹": 383, "quartiles_cm⁻¹": [400, 400, 400]}]}], "bonds_by_method_with_64_sites_and_one_k_point_Å": {"mean from N#1 to Ge#2, Ge#3 and Ge#4": {"r²SCAN": 2.098, "HSE06": 2.083, "PBEsol": 2.09, "RPBE": 2.099}}, "host_crystal": {"primitive_cell_Å": ["0.0000 2.8289 -2.8289", "-2.8285 -2.8288 0.0000", "0.0000 2.8289 2.8289"], "supercell_matrices": {"64 sites": [[2, 4, 2], [2, 0, 2], [2, 0, -2]]}}, "run_times": ["r²SCAN relaxation, force constants and local modes, in VASP, in the small cell, on a 2×2×2 k-mesh (64 atoms): 5,225 s on 32 vCPUs (AMD EPYC).", "r²SCAN relaxation and displacements, in VASP, in the small cell (64 atoms): 1,244 s on 16 vCPUs (AMD EPYC).", "HSE06 relaxation and displacements, in VASP, in the small cell (64 atoms): 3,780 s on 32 vCPUs (AMD EPYC).", "PBEsol relaxation and displacements, in VASP, in the small cell (64 atoms): 502 s on 16 vCPUs (AMD EPYC).", "RPBE relaxation and displacements, in VASP, in the small cell (64 atoms): 534 s on 16 vCPUs (Intel Xeon).", "r²SCAN single point at another spin, in VASP, in the small cell (64 atoms): 216 s on 32 vCPUs (Intel Xeon)."]}